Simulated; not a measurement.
{"formula": "C4H12CoN2O6S2", "space_group": "P2_1/c", "property": "band gap and magnetic moments under pressure", "method": {"name": "r²SCAN+rVV10, from cells of slightly less and more volume with the shape and atoms relaxed, at 0 K", "program": "dft", "known_error": "In our tests of r²SCAN on nine mostly stiff crystals without moments, the gap's dE/d ln V was on average 1.0 eV from the measured one and its dE/dP 7 meV per GPa, though a soft crystal's error per GPa can be many times that, and those tests say nothing of a magnet's slopes."}, "notes": ["Its molecules, chains or layers are only weakly bound to one another, so the modulus, and any slope per GPa, is rough.", "The remaining notes are on the crystal's structure and ground state.", "Without a U, the gap in r²SCAN+rVV10 of a compound with moments on an open d shell can be several times too narrow.", "r²SCAN+rVV10 can choose the wrong magnetic order, or give one to a crystal that really has none."], "caution": "Some of these results are doubtful; see the notes after them.", "structure": {"cell": {"a": 5.053, "b": 8.111, "c": 11.978, "beta": 106.43}, "sites": [["N", "4e", 0.0769, 0.2458, 0.4944], ["H", "4e", 0.004, 0.2367, 0.7743], ["H", "4e", 0.1074, 0.6975, 0.0523], ["H", "4e", 0.1194, 0.1927, 0.5748], ["H", "4e", 0.2806, 0.0523, 0.432], ["H", "4e", 0.3197, 0.1806, 0.2633], ["H", "4e", 0.4876, 0.2243, 0.4926], ["Co", "2a", 0, 0, 0], ["C", "4e", 0.2254, 0.2434, 0.8165], ["C", "4e", 0.2843, 0.1868, 0.4385], ["O", "4e", 0.2454, 0.5617, 0.3894], ["O", "4e", 0.2608, 0.5092, 0.1899], ["O", "4e", 0.341, 0.5527, 0.6476], ["S", "4e", 0.3552, 0.0422, 0.8113]], "relaxed_in": "r²SCAN+rVV10", "starting_structure": "a measured one from the Crystallography Open Database"}, "values": {"gap_slope_with_pressure_meV_per_GPa": -11.8, "gap_slope_with_log_volume_eV": 0.26, "least_direct_gap_slope_with_log_volume_eV": 0.4, "log_moment_slope_with_log_volume": 0.0, "hydrostatic_bulk_modulus_GPa": 21.8}, "ground_state": {"method": "r²SCAN+rVV10", "program": "dft", "energy_above_hull_meV_per_atom": 177, "band_gap_eV": 1.9, "magnetic_order": "antiferromagnetic", "kind_of_order_is_decided_in_this_method": false}, "notes_on_the_results": {"notes": ["With 2% less and more volume (steps of 0.02 in ln V), and the shape and atoms relaxed, in the same magnetic order, the pressure changes by +0.46 and −0.41 GPa, which is a bulk modulus of 21.8 GPa. Each 1% of volume changes a by 0.25%, b by 0.57% and c by 0.25%, and the angles too.", "The r²SCAN+rVV10 gap changes by −6 meV when squeezed and by +5 meV when stretched, so dE/d ln V is 0.26 eV and dE/dP is −11.8 meV per GPa.", "The least direct gap changes by −9 meV when squeezed and by +7 meV when stretched, so its dE/d ln V is 0.40 eV and its dE/dP is −18.4 meV per GPa.", "The integral of the spin density's size, which is 0.11 μB per atom, changes by 0.00% when squeezed and by 0.00% when stretched, so d ln m/d ln V is 0.00.", "A slope of under 1 eV in the volume is within the method's error, so even its sign is unsure.", "The remaining notes are on the crystal's structure and ground state.", "The magnetic order is undecided, since the lowest states are too close to rank with confidence."]}, "run_times": {"this_property": ["r²SCAN+rVV10 relaxation in a fixed cell, 9 runs (54 atoms, 84 k-points, spin-polarised): from 66 s (1 step) to 3.5 min (7 steps) on 16 vCPUs (AMD EPYC), summing to 21 min.", "r²SCAN+rVV10 single point with band energies, 3 runs (54 atoms, 84 k-points, bands at 36 k-points, spin-polarised): 50 to 64 s each on 16 vCPUs (AMD EPYC), summing to 2.9 min.", "Together these used 6.4 vCPU-hours."]}}